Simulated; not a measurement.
{"material": "amorphous SiO₂/largely crystalline HfO₂ with an oxide layer of 75% Dy and 25% Ba", "family": "dipole layers between amorphous silica and largely crystalline hafnia", "design": {"dopant": "Dy", "codopant": "Ba", "share": 25}, "added_cations_1e14_per_cm2": {"Ba": 1.81, "Dy": 5.44}, "method": "Learned potentials made this structure. NEP89 quenched the two films, and PET-MAD relaxed them, and then, with every mass set to 25 u, melted the middle of the stack at 5000 K, held it at 3200 K for 4.5 ps, cooled it to 1400 K in 9 ps and then to 100 K, and relaxed it. r²SCAN in our DFT code at 500 eV (PAW, Γ point, dipole correction) then relaxed it for up to 12 steps, towards 0.12 eV/Å. Atoms tagged 0 stayed where the potentials put them, and those tagged 2 moved as one body. The undoped stacks' and crystalline oxides' values were calculated beforehand in our DFT code, with the same PAW files. A threshold shift is the vacuum step of a blank, which is the same stack with a layer of HfO₂, less this stack's. The learned potential is poor for open 4f shells, so it melted Y in place of Dy, and only the DFT relaxation tells the two apart. There Dy is trivalent, with its 4f electrons held in the core, so their levels are left out of the gap.", "check_against_measurements": "This method missed its check: for six elements, differences between mean shifts were 0.32 V off, where 0.25 was allowed and predicting no change gives 0.44. That supports a large change's direction, and not its size. The other quantities are unchecked. No measured shift was compared for Ba. Measured with Dy alone, in other stacks: about −0.25 V from a 1 nm cap, of which an unknown share reached the interface (Van Elshocht et al., Journal of Vacuum Science and Technology B 27, 209, 2009).", "limits": "There is no silicon channel, gate metal or fixed charge, and the layer was put at the interface by hand. The potentials have no explicit long-range electrostatics. PET-MAD's energies favour large dipoles more than r²SCAN's do, so it probably exaggerates differences between layers. The slab's free faces can set its gap. The melt's height is fixed by an assumed volume for each oxide, which the added thickness mostly repeats.", "note": "This is one small glass. Its step scatters from glass to glass by 0.6 to 1.2 V, depending on the layer, so only the mean of many is a prediction. A state's shares are as our DFT code divides it among the atoms, and another division would give other shares.", "caution": "Some of these results are doubtful; see the notes after them.", "zero_of_the_shifts": "The blank only adds HfO₂ to HfO₂, which should shift nothing, yet its vacuum step lies 0.26 ± 0.05 V from that of the stack with no layer, for an unknown cause. So the zero of these shifts is unsure by about that much, and those from the blank were mostly more negative than the measured ones.", "threshold_shift_of_all_cells_V": {"mean": -0.667, "standard_error": 0.075, "cells": 128, "mean_from_the_stack_with_no_layer": -0.402}, "r2SCAN": {"vacuum_step_hafnia_less_silica_eV": -1.355, "slab_gap_eV": 4.082, "highest_filled_state_shares": {"Si": 0.02, "O": 0.95, "Hf": 0.0, "Dy": 0.02, "Ba": 0.0}, "lowest_empty_state_shares": {"Si": 0.0, "O": 0.39, "Hf": 0.61, "Dy": 0.0, "Ba": 0.0}, "threshold_shift_V": -0.125, "largest_force_left_eV_per_angstrom": 0.12, "dopants": {"Ba": {"effective_coordination_number": 7.07, "oxygen_bond_angstrom": 2.747, "share_of_its_oxygens_on_Si": 0.69, "share_of_its_oxygens_on_Hf": 0.25}, "Dy": {"effective_coordination_number": 5.13, "oxygen_bond_angstrom": 2.254, "share_of_its_oxygens_on_Si": 0.5, "share_of_its_oxygens_on_Hf": 0.54}}, "Si_O_Si_bridges": 41, "oxygens_on_one_Si": 14, "O_O_bonds": 0}, "structure_from_the_learned_potentials": {"cell_angstrom": [10.5, 10.5, 29.0], "elements": "Si O Si O O O O O O Si O O Si O O O Si O O O Si O O O Si O O O O O Si O Si Si Si Si Si Si O O O O O Si Si O O O Si O O Si O Si Si O O Si O Si O O O O Si O O O O O Si O O Hf O O O O O O O O Hf Hf O Hf O O Hf O O O O O O O O O Hf Hf Hf Hf Hf Hf Hf O Hf O O O O O Hf Hf Hf Hf O O O Hf O O O Hf O O O Hf O O O O O Hf Hf O O O O Hf O Hf O O O O O O O Dy Dy O Dy O Ba O Dy Dy O O O Ba Dy", "tags": "0010100110000100011111110000010100001110001101101101011001100100011011102112212211121121212121122212121112211112112122112222112222121221121212211111111111111111111", "positions_angstrom": [[4.132, 8.754, 5.992], [2.688, 8.373, 5.291], [6.643, 1.624, 13.76], [7.721, 10.191, 6.354], [3.539, 9.47, 12.721], [3.812, 10.216, 6.6], [1.936, 1.716, 6.111], [4.183, 3.282, 10.213], [10.379, 4.246, 17.294], [5.612, 3.394, 6.704], [0.353, 2.418, 8.201], [10.269, 0.332, 6.707], [8.254, 7.881, 8.528], [9.193, 2.674, 10.39], [8.756, 3.938, 7.963], [3.432, 5.638, 8.411], [9.342, 2.672, 8.794], [2.012, 1.961, 10.754], [0.025, 7.65, 11.651], [6.698, 3.022, 10.844], [10.445, 4.984, 15.831], [6.258, 5.364, 10.171], [8.652, 3.964, 12.653], [0.184, 3.893, 14.569], [0.407, 1.832, 6.662], [3.043, 1.366, 8.38], [9.001, 9.326, 8.511], [4.945, 4.82, 6.281], [0.233, 7.231, 5.612], [1.181, 6.158, 9.781], [9.237, 6.753, 6.051], [3.394, 7.559, 10.205], [8.638, 3.799, 6.336], [2.546, 6.866, 9.036], [3.883, 5.871, 6.856], [1.753, 7.31, 6.138], [0.119, 6.176, 11.013], [8.108, 2.842, 11.597], [4.306, 0.697, 10.681], [9.83, 2.774, 5.835], [2.514, 5.866, 5.96], [5.71, 3.415, 8.309], [0.15, 2.441, 12.502], [10.268, 3.915, 12.974], [7.04, 8.724, 6.135], [5.367, 3.328, 18.04], [5.853, 9.25, 11.71], [8.46, 1.379, 8.316], [5.681, 3.828, 9.871], [0.796, 10.491, 12.032], [4.424, 7.41, 6.881], [7.534, 6.189, 10.899], [5.634, 8.903, 5.33], [5.292, 3.692, 15.302], [1.418, 1.46, 12.196], [9.16, 6.843, 7.674], [8.917, 5.226, 5.623], [3.393, 1.835, 9.951], [7.734, 7.589, 10.016], [3.354, 1.25, 6.812], [6.888, 8.104, 7.656], [0.531, 5.088, 12.187], [7.098, 3.296, 6.039], [4.581, 2.198, 6.3], [8.854, 0.055, 7.466], [2.503, 3.226, 18.094], [6.256, 3.181, 14.041], [1.863, 7.658, 7.758], [7.04, 6.594, 12.384], [3.971, 4.595, 14.91], [4.726, 10.364, 12.012], [8.114, 7.74, 5.388], [9.189, 1.466, 23.655], [4.368, 10.155, 19.594], [8.025, 4.968, 20.053], [6.38, 1.464, 23.705], [9.19, 4.968, 23.652], [8.405, 8.488, 19.892], [1.45, 3.215, 21.893], [3.945, 8.465, 23.656], [4.573, 2.307, 15.785], [0.487, 7.037, 18.449], [1.551, 5.094, 18.308], [10.484, 10.213, 23.282], [8.104, 6.57, 18.074], [4.077, 3.207, 19.564], [3.94, 1.471, 23.651], [5.62, 6.779, 17.955], [7.817, 1.466, 22.182], [5.326, 0.862, 13.187], [3.981, 6.714, 21.696], [2.435, 1.701, 13.43], [9.196, 8.467, 23.656], [0.096, 4.856, 19.768], [6.318, 4.765, 16.056], [3.937, 4.968, 23.657], [6.379, 4.964, 23.706], [3.975, 3.222, 21.696], [6.644, 4.936, 18.237], [5.234, 6.715, 23.282], [6.902, 8.367, 18.197], [2.569, 4.966, 22.18], [9.287, 3.301, 19.514], [9.372, 6.562, 19.573], [4.306, 6.717, 19.591], [6.7, 3.216, 21.892], [10.487, 6.715, 23.277], [5.678, 10.03, 17.906], [5.04, 7.249, 14.53], [8.095, 1.475, 20.034], [10.499, 1.702, 19.252], [9.226, 3.214, 21.698], [1.68, 1.222, 18.23], [1.96, 8.397, 17.983], [7.817, 4.966, 22.182], [3.26, 6.576, 15.163], [9.229, 10.214, 21.698], [1.13, 4.966, 23.703], [8.306, 10.263, 17.904], [9.395, 10.397, 19.554], [1.13, 1.464, 23.709], [6.386, 8.467, 23.707], [6.703, 10.214, 21.89], [5.229, 3.216, 23.28], [3.023, 6.562, 17.968], [5.28, 1.446, 19.777], [6.705, 6.717, 21.895], [5.237, 10.214, 23.28], [1.453, 10.216, 21.894], [3.98, 10.212, 21.699], [0.548, 9.826, 18.513], [9.23, 6.717, 21.696], [3.084, 10.202, 17.988], [2.572, 8.466, 22.182], [2.566, 1.466, 22.183], [2.798, 1.43, 20.036], [2.806, 4.989, 20.028], [1.456, 6.717, 21.888], [9.8, 9.127, 14.119], [10.48, 3.214, 23.282], [2.429, 8.296, 15.989], [7.822, 8.466, 22.183], [1.137, 8.464, 23.705], [5.513, 8.431, 19.867], [7.804, 1.54, 12.558], [9.27, 5.935, 15.355], [7.975, 3.327, 18.041], [2.617, 6.927, 13.389], [1.427, 1.309, 16.316], [4.524, 7.496, 12.121], [1.239, 8.707, 13.149], [9.062, 5.638, 10.635], [7.193, 6.527, 14.85], [2.876, 8.42, 19.921], [4.433, 10.098, 15.511], [7.287, 8.366, 16.119], [2.381, 2.854, 15.218], [6.677, 1.536, 18.135], [5.342, 4.988, 19.84], [7.21, 0.832, 15.05], [1.54, 5.464, 16.028], [8.669, 9.549, 11.715], [8.736, 9.903, 15.707]]}, "structure_after_r2SCAN": {"cell_angstrom": [10.5, 10.5, 29.0], "elements": "Si O Si O O O O O O Si O O Si O O O Si O O O Si O O O Si O O O O O Si O Si Si Si Si Si Si O O O O O Si Si O O O Si O O Si O Si Si O O Si O Si O O O O Si O O O O O Si O O Hf O O O O O O O O Hf Hf O Hf O O Hf O O O O O O O O O Hf Hf Hf Hf Hf Hf Hf O Hf O O O O O Hf Hf Hf Hf O O O Hf O O O Hf O O O Hf O O O O O Hf Hf O O O O Hf O Hf O O O O O O O Dy Dy O Dy O Ba O Dy Dy O O O Ba Dy", "tags": "0010100110000100011111110000010100001110001101101101011001100100011011102112212211121121212121122212121112211112112122112222112222121221121212211111111111111111111", "positions_angstrom": [[4.132, 8.754, 5.992], [2.688, 8.373, 5.291], [6.62, 1.63, 13.587], [7.721, 10.191, 6.354], [3.633, 9.389, 12.554], [3.812, 10.216, 6.6], [1.936, 1.716, 6.111], [4.188, 3.287, 10.222], [10.333, 4.237, 17.014], [5.612, 3.394, 6.704], [0.353, 2.418, 8.201], [10.269, 0.332, 6.707], [8.254, 7.881, 8.528], [9.238, 2.64, 10.378], [8.756, 3.938, 7.963], [3.432, 5.638, 8.411], [9.342, 2.672, 8.794], [2.014, 1.978, 10.688], [0.028, 7.491, 11.656], [6.727, 2.98, 10.752], [10.444, 4.925, 15.527], [6.253, 5.353, 10.161], [8.68, 3.868, 12.592], [0.203, 3.738, 14.398], [0.407, 1.832, 6.662], [3.043, 1.366, 8.38], [9.001, 9.326, 8.511], [4.945, 4.82, 6.281], [0.233, 7.231, 5.612], [1.193, 6.114, 9.726], [9.237, 6.753, 6.051], [3.393, 7.588, 10.162], [8.638, 3.799, 6.336], [2.546, 6.866, 9.036], [3.883, 5.871, 6.856], [1.753, 7.31, 6.138], [0.141, 6.058, 10.956], [8.107, 2.783, 11.53], [4.336, 0.685, 10.565], [9.83, 2.774, 5.835], [2.514, 5.866, 5.96], [5.71, 3.415, 8.309], [0.145, 2.213, 12.449], [10.296, 3.73, 12.818], [7.04, 8.724, 6.135], [5.352, 3.464, 17.523], [5.921, 9.182, 11.474], [8.46, 1.379, 8.316], [5.677, 3.823, 9.856], [0.966, 10.346, 11.829], [4.424, 7.41, 6.881], [7.574, 6.143, 10.848], [5.634, 8.903, 5.33], [5.33, 3.712, 14.978], [1.481, 1.335, 12.085], [9.16, 6.843, 7.674], [8.917, 5.226, 5.623], [3.406, 1.85, 9.918], [7.781, 7.553, 10.009], [3.354, 1.25, 6.812], [6.888, 8.104, 7.656], [0.583, 4.864, 12.006], [7.098, 3.296, 6.039], [4.581, 2.198, 6.3], [8.854, 0.055, 7.466], [2.513, 3.244, 17.588], [6.192, 3.194, 13.65], [1.863, 7.658, 7.758], [7.07, 6.545, 12.321], [3.982, 4.586, 14.667], [4.799, 10.275, 11.815], [8.114, 7.74, 5.388], [9.224, 1.522, 23.138], [4.393, 10.21, 19.077], [8.051, 5.022, 19.527], [6.415, 1.52, 23.189], [9.225, 5.024, 23.136], [8.418, 8.531, 19.402], [1.485, 3.271, 21.377], [3.98, 8.521, 23.14], [4.661, 2.283, 15.451], [0.514, 7.058, 17.98], [1.57, 5.14, 17.909], [10.519, 10.269, 22.765], [8.136, 6.629, 17.549], [4.113, 3.255, 19.048], [3.975, 1.527, 23.134], [5.659, 6.847, 17.451], [7.852, 1.522, 21.666], [5.403, 0.749, 13.007], [4.016, 6.77, 21.18], [2.53, 1.591, 13.283], [9.231, 8.523, 23.139], [0.125, 4.932, 19.368], [6.404, 4.794, 15.624], [3.972, 5.024, 23.14], [6.414, 5.02, 23.19], [4.01, 3.278, 21.18], [6.684, 5.002, 17.783], [5.269, 6.771, 22.765], [6.945, 8.457, 17.722], [2.604, 5.022, 21.664], [9.31, 3.366, 18.968], [9.385, 6.614, 19.076], [4.35, 6.789, 19.075], [6.735, 3.272, 21.376], [10.522, 6.771, 22.761], [5.654, 10.043, 17.408], [5.058, 7.276, 14.356], [8.094, 1.559, 19.521], [10.511, 1.742, 18.831], [9.261, 3.27, 21.182], [1.655, 1.232, 17.808], [1.918, 8.449, 17.502], [7.852, 5.022, 21.665], [3.312, 6.552, 14.943], [9.264, 10.27, 21.181], [1.166, 5.022, 23.187], [8.255, 10.334, 17.488], [9.368, 10.489, 19.096], [1.165, 1.52, 23.193], [6.421, 8.523, 23.191], [6.738, 10.27, 21.373], [5.264, 3.272, 22.763], [3.058, 6.632, 17.414], [5.294, 1.51, 19.169], [6.74, 6.773, 21.379], [5.272, 10.27, 22.764], [1.488, 10.272, 21.377], [4.015, 10.268, 21.182], [0.508, 9.857, 18.036], [9.265, 6.773, 21.179], [3.058, 10.228, 17.501], [2.607, 8.522, 21.665], [2.601, 1.522, 21.666], [2.834, 1.477, 19.542], [2.853, 5.057, 19.515], [1.491, 6.773, 21.371], [9.847, 9.176, 13.835], [10.515, 3.27, 22.766], [2.268, 8.326, 15.482], [7.857, 8.522, 21.666], [1.172, 8.52, 23.188], [5.538, 8.489, 19.389], [7.825, 1.457, 12.448], [9.345, 5.909, 14.985], [7.957, 3.362, 17.531], [2.71, 6.806, 13.142], [1.281, 1.325, 15.929], [4.614, 7.423, 11.979], [1.324, 8.6, 13.065], [9.071, 5.543, 10.567], [7.285, 6.617, 14.596], [2.886, 8.452, 19.408], [4.348, 10.081, 15.12], [7.412, 8.529, 15.688], [2.418, 2.876, 14.99], [6.632, 1.602, 17.445], [5.372, 5.062, 19.368], [7.2, 1.037, 14.978], [1.539, 5.38, 15.712], [8.884, 9.61, 11.466], [8.852, 10.108, 15.36]]}, "notes_on_the_results": {"known_limit": "Where our DFT code holds a lanthanide's 4f shell in the core, it uses pslibrary's PAW files with an added f projector. That projector was set by agreement with VASP, so a repeat in VASP isn't wholly independent. "}, "run_times": ["melt and quench of 2 cells with the learned potential PET-MAD, 64 runs (163 atoms): 2,041 to 4,757 s each on 4 vCPUs (AMD EPYC, Intel Xeon).", "r²SCAN relaxation in our DFT code, 128 runs (163 atoms): 119 to 1,450 s each on 16 vCPUs (AMD EPYC, Intel Xeon).", "HSE06 single point in our DFT code, 4 runs (163 atoms): 458 to 1,595 s each on 16 vCPUs (AMD EPYC, Intel Xeon)."]}